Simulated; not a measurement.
{"title": "On Rh(111) with an adatom, one Rh atom takes 2 Cl and then 2 CO", "sort": "ligands on a metal's adatom", "process": "A model of a step in thermal atomic layer etching. Materials and reagents are varied systematically, so this pair needn't be a known or workable etch.", "surface": "Rh(111) with an adatom. The reacting atom is the added Rh. It starts with 3 Rh as neighbours.", "notation": "Each energy is that of its equation's right side less the left, so it's negative where energy is released. What isn't in square brackets is a gas.", "series": [{"series": "On metals with an adatom, a metal atom takes 2 Cl and then 2 CO", "what_changes": "the surface", "here": "Rh(111) with an adatom"}, {"series": "On a face-centred cubic metal's (111) face with an adatom, a metal atom takes 2 Cl and then 2 CO", "what_changes": "the metal", "here": "Rh"}, {"series": "On Rh(111) with an adatom, one Rh atom takes 2 Cl and then one CO after another", "what_changes": "their number", "here": 2}], "method": {"slab": "The slab was cut from the crystal at r²SCAN+rVV10's lattice, with 3 atomic layers, of which the lowest is held at the bulk's places. One further atom sits where the crystal would go on. For this record DFT relaxed all but the 25 held atoms of the slab's 76 (Rh₇₆), in a periodic cell of 13.39 by 13.39 Å at 60° (1.55 nm²) that is 25 Å high.", "dft": "Plane-wave PAW DFT in our DFT code, with a cutoff of 570 eV (around which the plane waves fade out), a 3×3 mesh of k-points centred on Γ, Gaussian smearing of 0.1 eV and a dipole correction. Each gas is one molecule in a box, at the same cutoff. Structures were converged on r²SCAN+rVV10's own forces, to 0.03 eV/Å unless a doubt says otherwise, by our optimiser, in which a learned potential only chooses the next point. Each energy is then a single point with a search for lower electronic states, magnetic ones included. The values in rev-vdW-DF2 and RPBE are such single points on r²SCAN+rVV10's structures, and not those methods' own minima or saddles. RPBE has no dispersion term, so can put a state that dispersion binds, as it does a large adsorbed molecule, far too high.", "search": "Each changed surface was searched with the potential PET-MAD-S 1.6, learned from r²SCAN without spin, with D3(BJ) added, in 144 relaxations from random starts, short hot dynamics and ligands placed anew. The lowest forms were then annealed and ranked again by a second learned potential, for further starts. Only forms in which every ligand is whole and bonded to the reacting atom, and no other metal atom has moved by over 1.6 Å, were counted. Each ligand also had to be no more than 0.3 Å further from the adatom than from the terrace. Molecules' shapes and spins were searched with the learned potential OrbMol-v2. DFT relaxed the lowest one or few of each, and its own lowest is given. A lower form may exist.", "crystal": "The bulk crystal is Rh in the space group Fm-3m, relaxed in r²SCAN+rVV10, with a 21×21×21 mesh of k-points."}, "known_errors": ["This sort of step hasn't been checked against measurements on surfaces.", "A search with twice the effort and another seed led DFT to a form of one of the changed surfaces over 0.1 eV lower in 11 of 46 repeated cases (by up to 1.33 eV). Those repeats were made without any deeper search. On halides, slabs with 1.5 to 2.1 times the atoms changed 12 cases' energies by 0.076 eV on average (2.1% of their mean size), and by at most 0.22. VASP, on the same structures and where it found the same total moments, changed 26 cases' energies by 0.035 eV on average (1.3% of their mean size), and by at most 0.18. A finer k-mesh changed 24 cases' energies by 0.007 eV on average (0.2% of their mean size), and by at most 0.08.", "Molecules and crystals passed our check of the changes between like cases, against measured or tabulated enthalpies, which include the vibrations that these energies lack. r²SCAN+rVV10's mean errors, with their shares of the enthalpies' mean size, were 0.17 eV (5%) for 19 sublimations of halides, 0.10 eV (9%) for 13 gaseous dimers and adducts, 0.31 eV (33%) for 9 gas reactions that each exchange two to four F for Cl (half of it from InF₃ alone) and 0.33 eV (35%) for 4 reactions that form gaseous acetylacetonates. In the first two groups its values mostly lie above the enthalpies. On r²SCAN+rVV10's structures the four shares were 4, 8, 50 and 52% in HSE06-D3(BJ); 11, 10, 39 and 46% in rev-vdW-DF2; 43, 42, 41 and 53% in RPBE; 4, 5, 35 and 24% in ωB97M-V.", "No carbonyl was checked against measurements, and these methods may all bind CO far too strongly. The hybrids bind two CO to gaseous CoCl₂, NiCl₂ and CuCl 24 to 59% more weakly than r²SCAN+rVV10 does.", "Energies are electronic ones, extrapolated to no smearing, with no zero-point, thermal or entropy terms and no spin–orbit coupling. They hold for this slab and coverage, and the slab's size wasn't varied for this case.", "These are differences between minima. No barrier was calculated, nor any decomposition of the ligands, and each gas is the one written molecule, though some would condense or form larger ones."], "doubts": ["Some of these results are doubtful; see the notes after them."], "values": [{"quantity": "energy to take up the last ligand", "definition": "[the surface with 2 Cl and 1 CO on its Rh atom] + CO → [the surface with 2 Cl and 2 CO on its Rh atom]", "eV": {"r²SCAN+rVV10": -2.49, "rev-vdW-DF2": -2.28, "RPBE": -1.69}, "agreement": "The 2 methods with dispersion agree on the sign, and span 0.21 eV, or 8% of r²SCAN+rVV10's value. RPBE, without dispersion, has the same sign as r²SCAN+rVV10."}, {"quantity": "energy for the atom to leave with its ligands", "definition": "[the surface with 2 Cl and 2 CO on its Rh atom] → [the surface without its Rh atom] + RhCl₂(CO)₂", "eV": {"r²SCAN+rVV10": 5.7, "rev-vdW-DF2": 5.04, "RPBE": 3.07}, "agreement": "The 2 methods with dispersion agree on the sign, and span 0.66 eV, or 12% of r²SCAN+rVV10's value. RPBE, without dispersion, has the same sign as r²SCAN+rVV10."}, {"quantity": "energy of the whole removal from this site", "definition": "[the starting surface] + 2 HCl + 2 CO → [the surface without its Rh atom] + RhCl₂(CO)₂ + H₂", "eV": {"r²SCAN+rVV10": -2.09, "rev-vdW-DF2": -2.0, "RPBE": -1.78}, "agreement": "The 2 methods with dispersion agree on the sign, and span 0.09 eV, or 4% of r²SCAN+rVV10's value. RPBE, without dispersion, has the same sign as r²SCAN+rVV10."}, {"quantity": "energy of the whole removal from the bulk crystal", "definition": "[one Rh atom's share of the bulk crystal] + 2 HCl + 2 CO → RhCl₂(CO)₂ + H₂", "eV": {"r²SCAN+rVV10": -0.5, "rev-vdW-DF2": -0.38, "RPBE": -0.49}, "agreement": "The 2 methods with dispersion agree on the sign, and span 0.12 eV, or 24% of r²SCAN+rVV10's value. RPBE, without dispersion, has the same sign as r²SCAN+rVV10."}], "notes": ["In the search for the surface with 2 Cl and 1 CO on its Rh atom, DFT met a form 0.42 eV lower in which a ligand was no longer bonded to the reacting atom. That form was passed over, so the state may be metastable.", "In rev-vdW-DF2 the atoms' moments differ much from r²SCAN+rVV10's in the starting surface, the surface with 2 Cl and 1 CO on its Rh atom and the surface with 2 Cl and 2 CO on its Rh atom.", "In RPBE the atoms' moments differ much from r²SCAN+rVV10's in the starting surface, the surface with 2 Cl and 1 CO on its Rh atom and the surface with 2 Cl and 2 CO on its Rh atom."], "states": {"about": "All of these are r²SCAN+rVV10's, unless a key names another method. An atom's number is its place in the cell, and a bonded neighbour is any atom within about 1.3 times the sum of the covalent radii. Atoms' moments are Hirshfeld's. Where a molecule has no bound empty level, its LUMO is a state of its box. A d band's centre is taken from 10 eV below the Fermi level to 5 eV above. The dipole is the whole cell's, and is positive where its positive end is on top. Numbers differ from state to state. Positions are those of the reacting atom, its ligands and their bonded neighbours, or of the atoms around a vacancy, with the vacuum along +z.", "each": [{"state": "the starting surface", "formula": "Rh₇₆", "bonded_neighbours_Å": {"Rh76": "Rh63 2.48, Rh64 2.48, Rh68 2.48"}, "bonds_that_tie_it_to_the_surface_Å": {"Rh76": [2.48, 2.48, 2.48]}, "bader_charges_e": {"Rh76": 0.04}, "moments_muB": {"cell": 1.03, "Rh76": 1.15}, "work_function_eV": 4.85, "d_band_centres_from_the_fermi_level_eV": {"Rh76": -1.54}, "cell's_moment_by_method_muB": {"r²SCAN+rVV10": 1.0, "rev-vdW-DF2": 0.0, "RPBE": 0.5}, "dipole_e_Å": 0.24, "positions_Å": "Rh63 8.00 4.62 10.31; Rh64 10.75 4.62 10.31; Rh68 9.38 7.00 10.31; Rh76 9.37 5.41 12.22"}, {"state": "the surface with 2 Cl and 1 CO on its Rh atom", "formula": "Rh₇₆COCl₂", "other_starts_relaxed_by_dft_lie_higher_by_eV": [0.01, 0.01, 0.36], "bonded_neighbours_Å": {"Rh76": "C77 1.97, Cl80 2.35, Cl79 2.38, Rh68 2.50, Rh63 2.77, Rh64 3.11"}, "bonds_that_tie_it_to_the_surface_Å": {"Rh76": [2.5, 2.77, 3.11]}, "ligands'_bonds_to_metal_atoms_Å": ["CO: C77–Rh63 1.95, C77–Rh76 1.97", "Cl: Cl79–Rh64 2.51, Cl79–Rh69 2.55, Cl79–Rh76 2.38", "Cl: Cl80–Rh67 2.40, Cl80–Rh76 2.35"], "rise_from_its_starting_place_Å": 0.3, "bader_charges_e": {"Rh76": 0.43, "C77": 0.9, "Cl79": -0.46, "Cl80": -0.45, "sum over the ligands": -1.17}, "moments_muB": {"cell": 1.18, "Rh76": 0.24, "C77": 0.0, "Cl79": -0.01, "Cl80": 0.0}, "work_function_eV": 5.25, "d_band_centres_from_the_fermi_level_eV": {"Rh76": -1.71}, "dipole_e_Å": -0.11}, {"state": "the surface with 2 Cl and 2 CO on its Rh atom", "formula": "Rh₇₆C₂O₂Cl₂", "other_starts_relaxed_by_dft_lie_higher_by_eV": [0.0, 0.21], "bonded_neighbours_Å": {"Rh76": "C77 2.00, C79 2.00, Rh68 2.48, Rh63 2.73, Rh64 2.74, Cl81 2.65, Cl82 2.65"}, "bonds_that_tie_it_to_the_surface_Å": {"Rh76": [2.48, 2.73, 2.74]}, "ligands'_bonds_to_metal_atoms_Å": ["CO: C77–Rh64 1.95, C77–Rh76 2.00", "CO: C79–Rh63 1.95, C79–Rh76 2.00", "Cl: Cl81–Rh67 2.46, Cl81–Rh72 2.53, Cl81–Rh76 2.65", "Cl: Cl82–Rh69 2.47, Cl82–Rh73 2.53, Cl82–Rh76 2.65"], "rise_from_its_starting_place_Å": 0.18, "bader_charges_e": {"Rh76": 0.44, "C77": 0.9, "C79": 0.9, "Cl81": -0.47, "Cl82": -0.47, "sum over the ligands": -1.44}, "moments_muB": {"cell": 2.13, "Rh76": -0.03, "C77": 0.0, "C79": 0.0, "Cl81": -0.01, "Cl82": -0.01}, "work_function_eV": 5.4, "d_band_centres_from_the_fermi_level_eV": {"Rh76": -1.88}, "cell's_moment_by_method_muB": {"r²SCAN+rVV10": 2.1, "rev-vdW-DF2": 0.0, "RPBE": 0.0}, "dipole_e_Å": -0.23, "positions_Å": "Rh63 7.98 4.61 10.45; Rh64 10.77 4.61 10.45; Rh67 6.65 6.96 10.30; Rh68 9.37 6.96 10.13; Rh69 12.10 6.96 10.30; Rh72 8.02 9.27 10.31; Rh73 10.73 9.27 10.31; Rh76 9.37 5.94 12.39; C77 10.82 4.55 12.40; O78 11.35 4.06 13.32; C79 7.92 4.55 12.40; O80 7.40 4.06 13.32; Cl81 7.58 7.89 12.39; Cl82 11.17 7.89 12.39"}, {"state": "CO", "formula": "CO", "bader_charges_e": {"C1": 1.21}}, {"state": "the surface without its Rh atom", "formula": "Rh₇₅", "work_function_eV": 5.12, "dipole_e_Å": 0.0}, {"state": "RhCl₂(CO)₂", "formula": "RhC₂O₂Cl₂", "bonded_neighbours_Å": {"Rh1": "C6 1.93, C4 1.94, Cl2 2.26, Cl3 2.26"}, "bader_charges_e": {"Rh1": 0.83, "Cl2": -0.43, "Cl3": -0.43, "C4": 1.16, "C6": 1.16}, "moments_muB": {"molecule": 1.0, "Rh1": 0.69, "Cl2": 0.17, "Cl3": 0.17}, "homo_lumo_gap_eV": {"r²SCAN+rVV10": 1.16}, "positions_Å": "Rh1 9.00 8.00 8.00; Cl2 10.08 6.48 6.73; Cl3 7.91 9.53 9.28; C4 7.34 7.59 7.09; O5 6.38 7.35 6.55; C6 10.65 8.42 8.92; O7 11.61 8.66 9.45"}, {"state": "HCl", "formula": "HCl", "bonded_neighbours_Å": {"H1": "Cl2 1.28"}, "bader_charges_e": {"H1": 0.29, "Cl2": -0.29}}, {"state": "H₂", "formula": "H₂", "bonded_neighbours_Å": {"H1": "H2 0.74"}, "bader_charges_e": {"H1": 0.0, "H2": 0.0}}]}, "notes_on_the_results": {"doubts": ["r²SCAN makes this metal's bare face weakly magnetic, where RPBE doesn't, so its energies can include a change of that magnetism.", "The program warned of the electronic state or energy of the surface with 2 Cl and 1 CO on its Rh atom (unconfirmed state).", "The program warned of the electronic state or energy of the surface with 2 Cl and 2 CO on its Rh atom (unconfirmed state)."]}, "run_times": ["r²SCAN+rVV10 relaxation in our DFT code, with the learned potential PET-MAD choosing the steps, 9 runs (76 to 82 atoms): 4,415 to 13,325 s each on 32 vCPUs (AMD EPYC, Intel Xeon).", "r²SCAN+rVV10 single point in our DFT code, with a search for lower electronic states, 9 runs (76 to 82 atoms): 2,558 to 6,475 s each on 32 vCPUs (AMD EPYC, Intel Xeon).", "rev-vdW-DF2 single point in our DFT code, with a search for lower electronic states, 3 runs (76 to 82 atoms): 478 to 928 s each on 32 vCPUs (Intel Xeon).", "RPBE single point in our DFT code, with a search for lower electronic states, 3 runs (76 to 82 atoms): 316 to 619 s each on 32 vCPUs (AMD EPYC, Intel Xeon).", "search for low forms with the learned potential PET-MAD and D3(BJ), 5 runs (75 to 82 atoms): 964 to 1,383 s each on 16 vCPUs (AMD EPYC, Intel Xeon).", "anneals by molecular dynamics, and relaxations with a learned potential, and not DFT, 3 runs (75 to 82 atoms): 72 to 112 s each on one shared H100.", "search for a molecule's low forms with the learned potential OrbMol-v2, 4 runs (2 to 7 atoms): 7 to 48 s each on 8 vCPUs (AMD EPYC).", "r²SCAN+rVV10 relaxation of a molecule in our DFT code, with the learned potential OrbMol-v2 choosing the steps, 4 runs (2 to 7 atoms): 10 to 161 s each on 16 vCPUs (AMD EPYC).", "r²SCAN+rVV10 single point of a molecule in our DFT code, with a search for lower electronic states, 3 runs (2 atoms): 36 to 37 s each on 8 vCPUs (AMD EPYC).", "rev-vdW-DF2 single point of a molecule in our DFT code, with a search for lower electronic states, 3 runs (2 atoms): 16 to 21 s each on 8 vCPUs (AMD EPYC).", "RPBE single point of a molecule in our DFT code, with a search for lower electronic states, 3 runs (2 atoms): 8 to 11 s each on 8 vCPUs (AMD EPYC).", "r²SCAN+rVV10 relaxation in our DFT code, with the learned potential PET-MAD choosing the steps (75 atoms): 273 s on 16 vCPUs (AMD EPYC).", "r²SCAN+rVV10 single point in our DFT code, with a search for lower electronic states (75 atoms): 2,600 s on 16 vCPUs (AMD EPYC).", "rev-vdW-DF2 single point in our DFT code, with a search for lower electronic states (75 atoms): 638 s on 16 vCPUs (AMD EPYC).", "RPBE single point in our DFT code, with a search for lower electronic states (75 atoms): 964 s on 16 vCPUs (Intel Xeon).", "r²SCAN+rVV10 single point of a molecule in our DFT code, with a search for lower electronic states (7 atoms): 104 s on 16 vCPUs (AMD EPYC).", "rev-vdW-DF2 single point of a molecule in our DFT code, with a search for lower electronic states (7 atoms): 62 s on 16 vCPUs (AMD EPYC).", "RPBE single point of a molecule in our DFT code, with a search for lower electronic states (7 atoms): 32 s on 16 vCPUs (AMD EPYC).", "r²SCAN+rVV10 single point of the bulk crystal in our DFT code, with a search for lower electronic states (1 atoms): 11 s on 16 vCPUs (Intel Xeon).", "rev-vdW-DF2 single point of the bulk crystal in our DFT code, with a search for lower electronic states (1 atoms): 6 s on 16 vCPUs (AMD EPYC).", "RPBE single point of the bulk crystal in our DFT code, with a search for lower electronic states (1 atoms): 6 s on 16 vCPUs (AMD EPYC)."]}